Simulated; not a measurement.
{"formula": "ScCo4Sn4Ge2", "space_group": "I-42m", "property": "electric field gradients and quadrupole couplings", "method": {"name": "r²SCAN", "program": "dft", "known_error": "In our tests on 74 crystals, none a known magnet or with a U, 83 quadrupole couplings lay typically 10% from the measured ones, but small ones can be far off, and in four salts with nearly degenerate d orbitals Fe's Mössbauer splittings were mostly 1.6 to 3 times too large."}, "notes": ["The gradients are for atoms at rest. Vzz is the tensor's principal value of largest size. A coupling is the size of eQVzz/h, for the isotope's tabulated quadrupole moment Q (Stone, IAEA, INDC(NDS)-0833, 2021).", "Spin–orbit coupling is left out, which can move the gradients at and beside Sn. In our tests it moved some heavy elements' by next to nothing, and Bi's in Bi₂Se₃ by over half.", "The gradients are those of the magnetic state, whose order, uneven filling of the orbitals or slight distortion can give a site a gradient or an asymmetry that the structure's symmetry forbids. Where it makes a site's atoms differ, the largest is given. An NQR line leaves out the hyperfine field of that order, which would split it.", "The remaining notes are on the crystal's structure and ground state.", "r²SCAN puts the magnetic metals Cr, Fe and Co too low in energy beside many of their compounds, so one that has been made can seem unstable, most of all where that element is among its competing phases. r²SCAN puts grey tin, the reference for Sn, about 0.1 eV per atom too far below white tin, the metal (against the real difference in Mehl et al., arXiv:2010.07168). So a metal's formation energy can be about 0.1 eV too high for each Sn atom, as our fit to measured intermetallics also finds, with a wide scatter. That changes its energy above the hull only where elemental Sn is a competing phase."], "caution": "Some of these results are doubtful; see the notes after them.", "values": {"sites": {"Sc": {"Vzz_1e21_V_per_m2": 3.81, "asymmetry": 0.0, "Vzz_axis": "along c", "isotope": "45Sc", "quadrupole_coupling_size_MHz": 20.3, "highest_NQR_line_MHz": 4.34}, "Co": {"Vzz_1e21_V_per_m2": -3.47, "asymmetry": 0.19, "isotope": "59Co", "quadrupole_coupling_size_MHz": 35.2, "highest_NQR_line_MHz": 7.52}, "Sn": {"Vzz_1e21_V_per_m2": -23.9, "asymmetry": 0.26}, "Ge": {"Vzz_1e21_V_per_m2": 17.6, "asymmetry": 0.42, "isotope": "73Ge", "quadrupole_coupling_size_MHz": 83.5, "highest_NQR_line_MHz": 13.7}}}, "structure": {"cell": {"a": 6.277, "c": 9.439}, "sites": [["Sc", "2a", 0, 0, 0], ["Co", "8i", 0.1846, 0.1846, 0.4338], ["Sn", "8i", 0.1723, 0.1723, 0.7094], ["Ge", "4c", 0, 0.5, 0]], "relaxed_in": "r²SCAN", "starting_structure": "a calculated one from the Open Quantum Materials Database"}, "ground_state": {"method": "r²SCAN", "program": "dft", "energy_above_hull_meV_per_atom": 84, "magnetic_order": "ferromagnetic"}, "notes_on_the_results": {"notes": ["At Co, Sn and Ge, a coarser mesh of k-points may change the gradient by up to a quarter, or by 0.04 × 10²¹ V/m² where it is small.", "The remaining notes are on the crystal's structure and ground state.", "DFT often gives a metal weak moments that the real one lacks, so this one's may not be real."]}, "run_times": {"this_property": ["r²SCAN single point with electric field gradients, 2 runs (11 atoms, spin-polarised): 46 s (8×8×8 k-mesh) and 77 s (10×10×10 k-mesh) on 16 vCPUs (AMD EPYC)."]}}